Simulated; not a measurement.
{"material": "amorphous SiO₂/largely crystalline HfO₂ with an oxide layer of 75% Ac and 25% Ga", "family": "dipole layers between amorphous silica and largely crystalline hafnia", "design": {"dopant": "Ac", "codopant": "Ga", "share": 25}, "added_cations_1e14_per_cm2": {"Ac": 5.44, "Ga": 1.81}, "method": "Learned potentials made this structure. NEP89 quenched the two films, and PET-MAD relaxed them, and then, with every mass set to 25 u, melted the middle of the stack at 5000 K, held it at 3200 K for 4.5 ps, cooled it to 1400 K in 9 ps and then to 100 K, and relaxed it. r²SCAN at 500 eV (PAW, Γ point, dipole correction) then relaxed it for up to 12 steps, towards 0.12 eV/Å. Atoms tagged 0 stayed where the potentials put them, and those tagged 2 moved as one body. The undoped stacks' and crystalline oxides' values were calculated beforehand in the DFT code, with the same PAW files. A threshold shift is the vacuum step of a blank, which is the same stack with a layer of HfO₂, less this stack's.", "check_against_measurements": "This method missed its check: for six elements, differences between mean shifts were 0.32 V off, where 0.25 was allowed and predicting no change gives 0.44. That supports a large change's direction, and not its size. The other quantities are unchecked. No measured shift was compared for Ac. No measured shift was compared for Ga.", "limits": "There is no silicon channel, gate metal or fixed charge, and the layer was put at the interface by hand. The potentials have no explicit long-range electrostatics. PET-MAD's energies favour large dipoles more than r²SCAN's do, so it probably exaggerates differences between layers. The slab's free faces can set its gap. The melt's height is fixed by an assumed volume for each oxide, which the added thickness mostly repeats.", "note": "This is one small glass. Its step scatters from glass to glass by 0.6 to 1.2 V, depending on the layer, so only the mean of many is a prediction. A state's shares are as the DFT code divides it among the atoms, and another division would give other shares.", "zero_of_the_shifts": "The blank only adds HfO₂ to HfO₂, which should shift nothing, yet its vacuum step lies 0.26 ± 0.05 V from that of the stack with no layer, for an unknown cause. So the zero of these shifts is unsure by about that much, and those from the blank were mostly more negative than the measured ones.", "threshold_shift_of_all_cells_V": {"mean": -0.491, "standard_error": 0.072, "cells": 126, "mean_from_the_stack_with_no_layer": -0.238}, "r2SCAN": {"vacuum_step_hafnia_less_silica_eV": 0.117, "slab_gap_eV": 3.515, "highest_filled_state_shares": {"Si": 0.0, "O": 0.92, "Hf": 0.04, "Ac": 0.04, "Ga": 0.0}, "lowest_empty_state_shares": {"Si": 0.06, "O": 0.64, "Hf": 0.09, "Ac": 0.15, "Ga": 0.05}, "threshold_shift_V": -2.259, "largest_force_left_eV_per_angstrom": 0.086, "dopants": {"Ac": {"effective_coordination_number": 5.54, "oxygen_bond_angstrom": 2.505, "share_of_its_oxygens_on_Si": 0.41, "share_of_its_oxygens_on_Hf": 0.63}, "Ga": {"effective_coordination_number": 3.98, "oxygen_bond_angstrom": 1.847, "share_of_its_oxygens_on_Si": 0.38, "share_of_its_oxygens_on_Hf": 0.62}}, "Si_O_Si_bridges": 42, "oxygens_on_one_Si": 12, "O_O_bonds": 0}, "structure_from_the_learned_potentials": {"cell_angstrom": [10.5, 10.5, 30.0], "elements": "Si Si O O O Si O Si Si O O Si O O Si O O O O O O Si O O Si Si Si Si O O O Si O O O O Si O Si O O O O O Si O O O Si O O Si O Si O O Si O O O Si O Si O O O O O Si O Si O Hf O Hf O O O O O O O O O Hf Hf Hf Hf O O O O O O O Hf Hf Hf O O O O O Hf Hf O O O O Hf O Hf O O O Hf O Hf Hf O Hf O O Hf O O O O Hf Hf Hf O Hf O O O O O Hf O Hf O O O O Ac O O Ac Ga O O O Ac O O Ac O Ac Ga O O O Ac", "tags": "11010011101110000100101101000010011000100000001101111100010111110011101111111111112121212122211211222122222122221212212212121221212111212111122211111111111111111111", "positions_angstrom": [[7.76, 3.486, 14.834], [5.819, 7.595, 9.68], [6.332, 1.3, 5.376], [2.491, 5.271, 10.408], [5.314, 8.679, 8.584], [4.929, 1.329, 6.23], [4.463, 1.787, 12.332], [7.81, 3.673, 10.759], [2.282, 9.016, 12.966], [9.841, 3.925, 7.103], [6.382, 3.008, 11.292], [1.16, 9.882, 15.85], [0.978, 3.326, 11.633], [1.359, 10.039, 5.623], [8.41, 9.022, 7.57], [3.289, 8.158, 5.803], [5.456, 6.79, 6.599], [7.85, 5.122, 11.474], [3.045, 9.826, 7.816], [9.927, 9.384, 7.141], [4.563, 6.652, 10.212], [8.284, 3.799, 7.565], [2.661, 1.816, 10.379], [1.759, 9.537, 14.401], [10.483, 0.13, 6.268], [10.285, 7.301, 12.18], [7.74, 1.018, 6.15], [6.879, 6.454, 7.294], [4.402, 2.863, 6.31], [0.426, 1.409, 7.138], [2.726, 10.352, 12.163], [3.821, 6.833, 6.582], [3.861, 0.31, 5.54], [6.779, 0.888, 13.212], [8.803, 2.462, 11.233], [8.003, 7.577, 6.965], [0.567, 2.962, 7.529], [3.082, 6.84, 8.06], [1.098, 2.195, 10.442], [7.867, 2.301, 7.137], [8.279, 9.181, 9.162], [9.19, 0.723, 5.397], [6.716, 6.516, 8.913], [3.444, 5.372, 5.956], [4.472, 10.071, 8.589], [1.948, 3.514, 6.955], [8.474, 10.21, 11.553], [4.426, 10.492, 10.164], [2.856, 9.693, 6.186], [9.458, 7.031, 13.551], [0.246, 0.894, 10.856], [3.488, 5.801, 9.248], [6.622, 8.264, 10.93], [9.399, 1.05, 11.777], [8.104, 3.951, 9.157], [0.556, 2.949, 9.148], [3.469, 4.04, 6.905], [0.956, 8.387, 12.255], [7.447, 10.14, 6.932], [2.323, 9.585, 16.939], [6.029, 2.186, 12.69], [9.427, 1.391, 18.834], [1.555, 4.856, 11.687], [8.882, 4.064, 13.799], [3.98, 4.497, 8.41], [5.157, 0.792, 7.764], [0.321, 5.864, 11.663], [8.387, 2.194, 15.567], [3.618, 0.858, 11.282], [7.414, 4.981, 6.869], [8.156, 8.876, 10.712], [9.22, 7.746, 11.061], [7.573, 6.845, 20.447], [7.426, 8.147, 18.966], [7.867, 1.417, 20.41], [4.187, 7.96, 18.924], [7.395, 5.166, 19.432], [2.656, 5.138, 17.723], [10.476, 5.589, 18.883], [9.381, 7.649, 20.867], [4.223, 5.541, 15.208], [0.952, 7.997, 18.783], [2.393, 9.566, 24.615], [4.485, 4.941, 19.984], [2.39, 2.882, 23.09], [6.066, 5.991, 15.955], [5.89, 8.131, 23.095], [2.598, 9.248, 19.185], [4.141, 6.727, 22.609], [2.355, 7.979, 20.912], [9.392, 9.562, 24.62], [7.64, 9.249, 22.803], [2.39, 1.506, 24.562], [6.659, 6.293, 14.009], [2.998, 2.67, 16.052], [4.143, 0.216, 24.187], [5.896, 9.196, 18.148], [0.46, 1.452, 20.433], [2.391, 6.756, 24.565], [0.641, 9.249, 22.799], [0.644, 6.728, 22.608], [7.28, 10.141, 17.097], [0.641, 3.999, 22.797], [5.891, 2.883, 23.09], [7.642, 0.215, 24.188], [2.389, 4.314, 24.616], [7.639, 6.729, 22.609], [2.223, 2.649, 20.968], [4.14, 1.478, 22.606], [7.641, 5.466, 24.188], [0.643, 1.477, 22.604], [9.391, 2.882, 23.089], [9.422, 2.787, 20.932], [5.892, 4.31, 24.619], [6.229, 0.066, 19.978], [4.141, 5.466, 24.19], [7.642, 1.478, 22.605], [5.928, 3.825, 19.114], [0.642, 5.465, 24.187], [9.392, 6.753, 24.562], [2.49, 1.349, 17.54], [4.141, 4.0, 22.802], [0.254, 4.439, 16.032], [9.391, 8.132, 23.094], [5.39, 4.5, 17.275], [4.144, 9.252, 22.798], [9.391, 1.502, 24.558], [2.947, 10.482, 20.71], [2.392, 8.132, 23.092], [4.502, 1.102, 20.355], [0.642, 0.216, 24.186], [4.102, 0.102, 18.369], [4.014, 6.752, 20.553], [1.212, 0.257, 18.884], [5.89, 9.56, 24.624], [5.826, 7.587, 21.016], [9.392, 4.312, 24.617], [5.909, 7.76, 16.693], [2.595, 3.987, 19.507], [5.932, 2.623, 20.928], [0.647, 6.751, 20.382], [5.892, 1.5, 24.557], [7.642, 4.0, 22.8], [5.888, 6.751, 24.565], [2.195, 5.514, 20.693], [4.524, 5.936, 12.834], [2.354, 4.845, 13.077], [9.42, 0.072, 20.824], [8.138, 10.421, 14.855], [3.72, 4.267, 16.497], [3.436, 7.923, 13.054], [10.262, 9.097, 16.104], [7.236, 2.447, 18.715], [9.408, 9.539, 18.528], [1.287, 2.742, 18.521], [6.318, 3.288, 13.955], [9.31, 3.567, 17.902], [4.016, 2.561, 18.876], [0.752, 2.897, 14.399], [8.224, 5.69, 13.173], [0.947, 0.999, 16.05], [7.633, 4.649, 15.985], [9.804, 1.091, 13.332], [1.001, 6.466, 16.752]]}, "structure_after_r2SCAN": {"cell_angstrom": [10.5, 10.5, 30.0], "elements": "Si Si O O O Si O Si Si O O Si O O Si O O O O O O Si O O Si Si Si Si O O O Si O O O O Si O Si O O O O O Si O O O Si O O Si O Si O O Si O O O Si O Si O O O O O Si O Si O Hf O Hf O O O O O O O O O Hf Hf Hf Hf O O O O O O O Hf Hf Hf O O O O O Hf Hf O O O O Hf O Hf O O O Hf O Hf Hf O Hf O O Hf O O O O Hf Hf Hf O Hf O O O O O Hf O Hf O O O O Ac O O Ac Ga O O O Ac O O Ac O Ac Ga O O O Ac", "tags": "11010011101110000100101101000010011000100000001101111100010111110011101111111111112121212122211211222122222122221212212212121221212111212111122211111111111111111111", "positions_angstrom": [[7.657, 3.468, 14.791], [5.811, 7.591, 9.685], [6.332, 1.3, 5.376], [2.504, 5.231, 10.402], [5.314, 8.679, 8.584], [4.929, 1.329, 6.23], [4.378, 1.82, 12.264], [7.764, 3.688, 10.758], [2.301, 8.912, 12.903], [9.841, 3.925, 7.103], [6.316, 3.017, 11.216], [1.082, 9.791, 15.762], [0.995, 3.276, 11.622], [1.359, 10.039, 5.623], [8.41, 9.022, 7.57], [3.289, 8.158, 5.803], [5.456, 6.79, 6.599], [7.756, 5.14, 11.461], [3.045, 9.826, 7.816], [9.927, 9.384, 7.141], [4.561, 6.638, 10.186], [8.284, 3.799, 7.565], [2.599, 1.714, 10.311], [1.701, 9.319, 14.347], [10.483, 0.13, 6.268], [10.289, 7.224, 12.086], [7.74, 1.018, 6.15], [6.879, 6.454, 7.294], [4.402, 2.863, 6.31], [0.426, 1.409, 7.138], [2.694, 10.311, 12.159], [3.821, 6.833, 6.582], [3.861, 0.31, 5.54], [6.695, 0.899, 13.11], [8.754, 2.48, 11.236], [8.003, 7.577, 6.965], [0.567, 2.962, 7.529], [3.082, 6.84, 8.06], [1.058, 2.151, 10.434], [7.867, 2.301, 7.137], [8.279, 9.181, 9.162], [9.19, 0.723, 5.397], [6.716, 6.516, 8.913], [3.444, 5.372, 5.956], [4.472, 10.071, 8.589], [1.948, 3.514, 6.955], [8.395, 10.233, 11.528], [4.42, 10.472, 10.159], [2.856, 9.693, 6.186], [9.508, 6.939, 13.474], [0.156, 0.879, 10.813], [3.478, 5.797, 9.252], [6.601, 8.267, 10.926], [9.332, 1.056, 11.774], [8.104, 3.951, 9.157], [0.556, 2.949, 9.148], [3.469, 4.04, 6.905], [1.027, 8.238, 12.125], [7.447, 10.14, 6.932], [2.19, 9.429, 16.886], [5.953, 2.199, 12.621], [9.257, 1.338, 18.791], [1.494, 4.837, 11.645], [8.777, 4.038, 13.748], [3.98, 4.497, 8.41], [5.157, 0.792, 7.764], [0.229, 5.791, 11.455], [8.262, 2.169, 15.512], [3.568, 0.816, 11.264], [7.414, 4.981, 6.869], [8.126, 8.886, 10.713], [9.194, 7.766, 11.045], [7.395, 6.816, 20.406], [7.239, 8.121, 18.946], [7.697, 1.356, 20.357], [4.026, 7.93, 18.891], [7.245, 5.129, 19.407], [2.583, 5.094, 17.664], [10.469, 5.457, 18.894], [9.211, 7.575, 20.817], [4.156, 5.496, 15.15], [0.784, 7.939, 18.75], [2.209, 9.509, 24.568], [4.309, 4.903, 19.939], [2.206, 2.825, 23.042], [5.959, 5.97, 15.93], [5.706, 8.073, 23.048], [2.426, 9.205, 19.126], [3.957, 6.67, 22.562], [2.185, 7.945, 20.868], [9.208, 9.505, 24.573], [7.456, 9.192, 22.755], [2.206, 1.448, 24.515], [6.618, 6.322, 13.99], [2.908, 2.647, 16.008], [3.959, 0.159, 24.14], [5.728, 9.18, 18.119], [0.289, 1.398, 20.366], [2.207, 6.699, 24.518], [0.457, 9.192, 22.752], [0.46, 6.671, 22.561], [7.105, 10.102, 17.055], [0.457, 3.942, 22.75], [5.707, 2.825, 23.042], [7.458, 0.158, 24.141], [2.204, 4.257, 24.569], [7.455, 6.672, 22.562], [2.033, 2.623, 20.915], [3.956, 1.421, 22.558], [7.457, 5.408, 24.141], [0.459, 1.42, 22.557], [9.207, 2.824, 23.042], [9.247, 2.734, 20.892], [5.708, 4.253, 24.572], [6.036, 0.028, 19.954], [3.956, 5.409, 24.143], [7.458, 1.42, 22.558], [5.768, 3.788, 19.096], [0.458, 5.408, 24.14], [9.207, 6.695, 24.515], [2.346, 1.325, 17.484], [3.957, 3.943, 22.754], [0.107, 4.461, 16.014], [9.207, 8.074, 23.046], [5.301, 4.467, 17.246], [3.96, 9.195, 22.751], [9.207, 1.444, 24.511], [2.734, 10.464, 20.649], [2.208, 8.075, 23.045], [4.308, 1.075, 20.315], [0.458, 0.159, 24.138], [3.933, 0.072, 18.324], [3.844, 6.709, 20.509], [1.046, 0.206, 18.787], [5.706, 9.503, 24.576], [5.648, 7.542, 20.983], [9.208, 4.255, 24.57], [5.77, 7.718, 16.677], [2.394, 3.978, 19.441], [5.74, 2.579, 20.891], [0.497, 6.698, 20.355], [5.708, 1.443, 24.51], [7.458, 3.943, 22.752], [5.704, 6.694, 24.517], [2.058, 5.477, 20.692], [4.518, 5.82, 12.779], [2.223, 4.923, 13.058], [9.256, 0.017, 20.78], [8.007, 10.381, 14.825], [3.649, 4.228, 16.45], [3.521, 7.9, 12.946], [10.13, 9.095, 16.004], [7.056, 2.4, 18.686], [9.259, 9.476, 18.473], [1.129, 2.683, 18.45], [6.216, 3.309, 13.876], [9.15, 3.571, 17.899], [3.833, 2.538, 18.836], [0.661, 2.919, 14.4], [8.17, 5.69, 13.173], [0.951, 0.918, 15.905], [7.523, 4.627, 15.937], [9.754, 1.062, 13.314], [0.947, 6.486, 16.702]]}, "run_times": ["melt and quench of 2 cells with the learned potential PET-MAD, 64 runs (164 atoms): 3,773 to 7,438 s each on 4 vCPUs (AMD EPYC).", "r²SCAN relaxation, 128 runs (164 atoms): 340 to 8,489 s each on 16 vCPUs (AMD EPYC, Intel Xeon).", "HSE06 single point, 4 runs (164 atoms): 819 to 1,460 s each on 16 vCPUs (AMD EPYC)."]}